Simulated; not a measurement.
{"formula": "Cr2FeZnN", "space_group": "P4/mmm", "property": "orbital make-up of the electronic states", "method": {"name": "r²SCAN, with Löwdin's projections of the states", "program": "our DFT code", "known_error": "In our tests on 61 crystals, our DFT code and VASP agreed within 0.05 eV on a centre and 1 point on a share nine times in ten, but another choice of orbitals often changes a share by 10 to 60% of itself, and typically moves a centre by 0.1 eV, or by 0.3 for an early metal's d and 0.7 for a metal's p."}, "notes": ["Our DFT code projects the states on free atoms' orbitals, made orthogonal by Löwdin's method, and our own script averages over energy, so counts and shares are approximate.", "A shell's centre is the mean energy of the middle 80% of its filled states, over all its element's atoms, and its marks are the means around their 10% and 90% points. Its count includes its share of the bonds, so a formally empty shell has one too.", "What a shell has below the lowest energy that is counted, as in the 2s bands of N, O and F, is left out, so its count can be short.", "In our tests against measurement (in arXiv:1505.05245 and arXiv:2007.11150), r²SCAN put the d states of Zn and Cd 1.6 to 3.2 eV too high.", "Energies are from the Fermi level, and states are counted down to −12 eV, or −17 for Zn 3d. A shell may have gaps between its marks, so its centre is a mean and needn't be a level. Weight in a distant band can pull a mark far out, and the centre too.", "Densities of states are of both spins, and are converged to about 5%, except beside narrow peaks and in dips. Those at the Fermi level are averaged over about 0.1 eV, so beside a steep edge they take in its tail.", "The rest of the states lies in shells that aren't named, such as most elements' outer s, or in no orbital, as between the atoms. Most metals' empty p shells aren't projected on, so their neighbours' counts and shares take in part of that weight.", "The remaining notes are on the crystal's structure and ground state.", "r²SCAN can give a metal moments that are too large, or that the real one lacks, and can choose the wrong order.", "r²SCAN puts the magnetic metals Cr, Fe and Co too low in energy beside many of their compounds, so this crystal's energy above the hull may be too high."], "caution": "The crystal's structure or ground state is in some doubt; see the notes after the results.", "values": {"filled_shells": {"Cr 3d": {"electrons_per_atom": 5.0, "centre_eV": -2.54, "lower_mark_eV": -5.9, "upper_mark_eV": -0.9}, "Fe 3d": {"electrons_per_atom": 6.7, "centre_eV": -2.91, "lower_mark_eV": -6.0, "upper_mark_eV": -0.7}, "Zn 3d": {"electrons_per_atom": 9.9, "centre_eV": -7.64, "lower_mark_eV": -7.9, "upper_mark_eV": -7.4}, "N 2p": {"electrons_per_atom": 4.3, "centre_eV": -6.63, "lower_mark_eV": -8.2, "upper_mark_eV": -3.7}}, "states_at_the_fermi_level_per_eV_per_atom": 0.51, "mean_states_per_eV_per_atom_in_ranges_from_the_fermi_level": {"−1.5 to 0 eV": 0.62, "−0.3 to 0 eV": 0.46, "0 to 0.3 eV": 0.76, "0 to 1.5 eV": 0.7}, "shares_at_the_fermi_level_percent": {"Fe 3d": 49, "Cr 3d": 38, "N 2p": 2, "the rest": 11}, "states_at_the_fermi_level_per_eV_per_atom_of_its_element": {"Cr 3d": 0.48, "Fe 3d": 1.26, "Zn 3d": 0.012, "N 2p": 0.042}}, "structure": {"cell": {"a": 3.977, "c": 3.744}, "sites": [["Cr", "2e", 0, 0.5, 0.5], ["Fe", "1a", 0, 0, 0], ["Zn", "1c", 0.5, 0.5, 0], ["N", "1b", 0, 0, 0.5]], "relaxed_in": "r²SCAN", "starting_structure": "a calculated one from the Alexandria database"}, "ground_state": {"method": "r²SCAN", "program": "our DFT code", "energy_above_hull_meV_per_atom": 186, "magnetic_order": "antiferromagnetic"}, "notes_on_the_results": {"notes": ["Within 1.5 eV of the Fermi level the density of states, per eV and atom and averaged over about 0.1 eV, is highest (1.13) at +0.40 eV. It stays above half of that from +0.08 to +0.68 eV. Within 1.5 eV of the Fermi level it is lowest (0.30) at −0.40 eV.", "The remaining notes are on the crystal's structure and ground state.", "In its magnetic order, a distortion shifts atoms by up to 0.07 Å, which is averaged out in the structure that is given."]}, "run_times": {"this_property": ["Our DFT code, r²SCAN single point with density of states (10 atoms, 405 k-points, 2,601-point k-mesh for the density of states, spin-polarised): 62 s on 16 vCPUs (Intel Xeon)."]}}